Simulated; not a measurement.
{"formula": "Ga2AsP", "space_group": "R3m", "property": "point defect", "of": {"defect": "C on P's site"}, "method": {"name": "HSE06 supercell at one k-point, with the atoms held where r²SCAN left them after a search in PBEsol, and corrected for its size", "program": "VASP 6.6.1, with our DFT code for the band gap and the permittivities, and pydefect 0.10.1 for the correction", "known_error": "Only two deep acceptors' levels were checked, which were 0.06 and 0.13 eV deeper than measured."}, "notes": ["Charges from +1 to −1 were calculated, in a supercell of 48 atoms whose images lie 10.4 Å apart. There, at one mean-value k-point, away from Γ, VASP relaxed eight defect structures with PBEsol, and then, with r²SCAN, the best at each charge that the defect held. A relaxation stops, often at its first step in the second functional, once it is predicted to gain under 4 meV more in the first or 8 meV in the second, and that gain is counted. One that runs out of steps may have up to 50 meV left. The size correction (after Kumagai and Oba) uses a static permittivity of 12.3 to 12.4 by axis.", "Only the nearest neighbours are listed, so longer bonds may be left out.", "A shallow level's depth isn't the hybrid's own, since the model takes its mass and permittivity from the study in r²SCAN.", "The remaining notes are on the crystal's structure and ground state.", "The gap in r²SCAN is typically 20 to 30% too narrow, by our tests."], "caution": "Some of these results are doubtful; see the notes after them.", "structure": {"cell": {"a": 3.93, "c": 19.261}, "sites": [["Ga", "3a", 0, 0, 0], ["Ga", "3a", 0, 0, 0.4952], ["As", "3a", 0, 0, 0.6224], ["P", "3a", 0, 0, 0.1226]], "relaxed_in": "r²SCAN", "starting_structure": "a calculated one from the Materials Project"}, "values": {"host_band_gap_eV": 1.85, "stable_charges": [0, -1], "transition_levels": [{"charges": "0/-1", "above_valence_band_eV": 0.04, "below_conduction_band_eV": 1.81, "kind": "shallow acceptor"}]}, "ground_state": {"method": "r²SCAN", "program": "our DFT code", "energy_above_hull_meV_per_atom": 10, "magnetic_order": "none"}, "notes_on_the_results": {"notes": ["VASP then ran HSE06 on two of the defect's structures and on the perfect cell, with the atoms held. Those are the states that were stable in r²SCAN or might become so, and the hybrid hasn't tested any other charge. The valence-band top is the perfect cell's highest level, moved by r²SCAN's step from its k-point to the true top, and the gap of 1.9 eV is HSE06's by our DFT code.", "As the Fermi level rises through the gap, the defect's charge goes from 0 to −1. (0/−1) is shallow: no deeper state of its hole was found, and a hydrogen-like model with a calculated band mass of 0.45 free-electron masses binds it by roughly 0.04 eV. No positive state was found to be stable in the gap.", "Counting from the valence-band top, the study from r²SCAN's energies, in the same gap, has (0/−1) shallow, about 0.04 eV from the valence-band top by a hydrogen-like model.", "At a charge of −1, it has 4 Ga at 2.03 to 2.06 Å, where P had 4 Ga at 2.36 to 2.39 Å.", "In HSE06 some of the charge is in a band at a charge of 0, so that state is left out.", "These further numbers aren't settled. A state at a charge of 0 isn't counted, since some of the charge is in a band. If it is counted, then by HSE06's own states, at 0 and −1, (0/−1) lies 0.14 eV above the valence-band top. The energy of so spread a hole depends on the cell. At its one k-point, the perfect crystal's highest filled level lies 0.19 eV below the valence-band top, and the hole gains up to 0.13 eV by exchange with itself.", "The remaining notes are on the crystal's structure and ground state.", "Another structure of this formula, one from Alexandria in space group I-42d, lies 6 meV per atom below the crystal."]}, "run_times": {"this_property": ["Our DFT code, r²SCAN single point (4 atoms, 108 k-points): 2 s on 4 vCPUs (AMD EPYC 9R45).", "Our DFT code, HSE06 single point with band energies (4 atoms, 196 k-points, bands at 1 k-point): 16 s on 16 vCPUs (AMD EPYC).", "Our DFT code, r²SCAN single point with band energies (4 atoms, 256 k-points, bands at 4 k-points): 5 s on 4 vCPUs (Intel Xeon 6975P-C).", "Our DFT code, r²SCAN DFPT Γ-point phonons, permittivity and Born charges with their ground state (4 atoms, 256 k-points, 864-point k-mesh for the density and further k-points of its own for the field's response): 1.8 min on 4 vCPUs (AMD EPYC).", "pydefect, finite-size charge corrections, 8 runs: 2 to 3 s each on 4 vCPUs, summing to 20 s.", "Its runs, timed or not, include those on the perfect crystal, and the semilocal search for the defect's structures."]}}